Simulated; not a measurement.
{"formula": "MgZrCdTl", "space_group": "Pmmm", "property": "optical response and colour of a metal", "method": {"name": "r²SCAN", "program": "dft", "known_error": "In our tests on 21 metals, its reflectance near 633 nm missed the measured one by 4 percentage points in the median, but by 19 to 28 in copper, TiN and AuAl₂, and in an earlier test by 38 in VN."}, "notes": ["The spectrum is that of independent particles, without local fields or spin–orbit coupling. The free electrons' damping isn't calculated, but taken as 0.1 eV. The transitions between bands are smeared by 0.1 eV, and their lifetimes, which would smooth peaks and dips, are left out.", "A reflectance is a flat surface's at normal incidence, and the colour is that of its mirror reflection in daylight. They and ε are means over polarisations. The film is free-standing and has that mean ε, and the sunlight is AM1.5G. The sphere is far smaller than the wavelength, and a value for a range is a mean over photon energy.", "The lowest plasmon is taken as the first energy at which ε₁ rises through zero with an ε₂ under 2, or under 5 if that zero is sharp. The strongest peak of energy loss can lie far higher. Over 8 eV ε₁ often grazes zero, so the plasmon can be many eV wide, and another zero could have counted. Its energy hasn't been tested against measurement."], "structure": {"cell": {"a": 4.292, "b": 4.424, "c": 4.535}, "sites": [["Mg", "1a", 0, 0, 0], ["Zr", "1g", 0, 0.5, 0.5], ["Cd", "1f", 0.5, 0.5, 0], ["Tl", "1d", 0.5, 0, 0.5]], "relaxed_in": "r²SCAN", "starting_structure": "a calculated one from the Alexandria database"}, "values": {"unscreened_plasma_energy_of_free_electrons_eV": 4.21, "least_unscreened_plasma_energy_over_polarisations_eV": 4.15, "polarisation_of_plasmon_and_onset": "none, as they are those of the mean ε", "lowest_plasmon_eV": 12.0, "interband_onset_eV": null, "reflectance_percent": {"450 nm": 51, "550 nm": 51, "633 nm": 51, "650 nm": 51}, "permittivity_at_633_nm": {"ε1": 6.6, "ε2": 19}, "interband_ε2": {"0.5 eV": 25, "0.75 eV": 24, "1 eV": 20, "1.25 eV": 20, "1.5 eV": 19, "2 eV": 19, "3 eV": 16, "5 eV": 11}, "colour_CIELAB": {"L*": 77, "a*": 1, "b*": 0, "C*": 1}, "sunlight_absorbed_by_an_opaque_piece_percent": 47, "daylight_through_a_10_nm_film_percent": 23, "width_of_hyperbolic_range_eV": 0.0, "absorption_of_a_small_sphere_in_water_um2_per_um3": {"400 to 700 nm": 13, "700 to 1350 nm": 5.6}, "mean_interband_ε2_from_800_to_2500_nm": 21}, "ground_state": {"method": "r²SCAN", "program": "dft", "energy_above_hull_meV_per_atom": 0, "magnetic_order": "none"}, "notes_on_the_results": {"notes": ["The free electrons' plasma energy is 4.21 eV (4.3 along a, 4.2 along b and 4.1 along c). The mean ε₁ first rises through zero at 0.98 eV, but with an ε₂ of 22 that is too damped to count as a plasmon. The lowest zero that is sharp, or has little loss, is the plasmon at 12.00 eV.", "The mean ε₂ of the transitions between bands is already over 1 at 0.3 eV, the lowest energy that is looked at, so no onset is given. A clear window, in which it stays under 1 just above the plasmon, is looked for only where the plasmon lies under 5 eV.", "At 633 nm, by axis, ε is −1.9 + 16i along a, 5.6 + 23i along b and 16 + 18i along c. Depending on the polarisation, it reflects 53% along a, 53% along b and 47% along c, a contrast of 6 points.", "The absorption of a small sphere of it in water has no strong, clear peak between 0.5 and 5 eV, but rises to 49 μm² per μm³ by 5 eV. The sphere's plasmon needs ε₁ near −3.5 and a small ε₂.", "From 2.74 eV to 4.48 eV, ε₁ is negative for one polarisation and positive for another, and that is the widest of several such stretches. But to count as hyperbolic it has to be larger in size than ε₂ in both, and no such range is 0.05 eV wide. Within that stretch it comes nearest at 3.78 eV, where ε is 2.5 + 12i along a, 0.02 + 16i along b and −3.3 + 16i along c."]}, "run_times": {"this_property": ["r²SCAN single point with independent-particle optics (4 atoms, 686 k-points, 60 bands, k·p interpolation between the k-points): 26 s on 4 vCPUs (AMD EPYC)."]}}